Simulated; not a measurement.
{"formula": "RbMnAs", "space_group": "P4/nmm", "property": "electronic permittivity and Born charges", "method": {"name": "HSE06 perturbation theory, with the ions held, on the structure from r²SCAN+rVV10, in its magnetic order", "program": "dft", "known_error": "In our tests of HSE06 on 15 magnetic insulators, beside four in which it gave no value or didn't finish, the electronic permittivity was typically 6% from the measured one, and no crystal's mean error was much over 10%, except in two compounds of Eu, whose values were 20 and 51% too high."}, "notes": ["The indices and the reflectance, at normal incidence, hold well below the gap and above the vibrations, and the polarisability is by Clausius and Mossotti's relation. A single permittivity is a mean over directions, and the single index and the reflectance follow from the mean electronic permittivity. The principal indices are listed lowest first, and the birefringence is their spread.", "Tensors have x along a and y in the plane of a and b, and a Born tensor is that of the atom at its site's listed position, with a row for each direction of the field.", "The structure's stability wasn't tested in HSE06.", "The remaining notes are on the crystal's structure and ground state.", "Without a U, the gap in r²SCAN+rVV10 of a compound with moments on an open d shell can be several times too narrow.", "r²SCAN+rVV10 can choose the wrong magnetic order, or give one to a crystal that really has none."], "caution": "Some of these results are doubtful; see the notes after them.", "values": {"electronic_permittivity": 6.66, "refractive_index": 2.58, "principal_refractive_indices": [2.289, 2.715, 2.715], "birefringence": 0.425, "reflectance_below_the_gap": 0.195, "electronic_polarisability_Å3_per_formula_unit": 12.2, "electronic_permittivity_tensor": [[7.37, 0, 0], [0, 7.37, 0], [0, 0, 5.24]], "born_charges_e": [{"site": "Rb", "mean": 1.13, "tensor": [[1.04, 0, 0], [0, 1.04, 0], [0, 0, 1.31]]}, {"site": "Mn", "mean": 1.25, "tensor": [[1.71, 0, 0], [0, 1.71, 0], [0, 0, 0.31]]}, {"site": "As", "mean": -2.38, "tensor": [[-2.75, 0, 0], [0, -2.75, 0], [0, 0, -1.62]]}]}, "structure": {"origin_choice": 2, "cell": {"a": 4.381, "c": 8.14}, "sites": [["Rb", "2c", 0.25, 0.25, 0.3555], ["Mn", "2a", 0.75, 0.25, 0], ["As", "2c", 0.25, 0.25, 0.8271]], "relaxed_in": "r²SCAN+rVV10", "starting_structure": "a measured one from the Crystallography Open Database"}, "ground_state": {"method": "r²SCAN+rVV10", "program": "dft", "energy_above_hull_meV_per_atom": 0, "magnetic_order": "antiferromagnetic"}, "notes_on_the_results": {"notes": ["Where the gap without exact exchange is narrow or closed, as it is here, HSE06's electronic permittivity can be far off."]}, "run_times": {"this_property": ["HSE06 single point (12 atoms, 32 k-points, spin-polarised): 25 s on 16 vCPUs (AMD EPYC).", "HSE06 DFPT permittivity and Born charges with their ground state (12 atoms, 32 k-points, 784-point k-mesh for the field's response in a reduced basis, 9-point k-mesh for the exact exchange in that response, spin-polarised): 83 min on 32 vCPUs (Intel Xeon).", "Together these used 44 vCPU-hours."]}}